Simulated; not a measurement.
{"material": "In₀.₁₈₇₅Al₀.₈₁₂₅N/In₀.₀₆₂₅Al₀.₅Ga₀.₄₃₇₅N on GaN(0001)", "family": "junctions of wurtzite nitrides and oxides", "design": {"substrate": "GaN", "face": "0001", "first": "In0.1875Al0.8125N", "second": "In0.0625Al0.5Ga0.4375N"}, "junction": "In₀.₁₈₇₅Al₀.₈₁₂₅N/In₀.₀₆₂₅Al₀.₅Ga₀.₄₃₇₅N on GaN(0001)", "substrate": "GaN", "face": "0001", "method": "VASP 6.6.1, with our DFT code for larger cells. Each layer is strained to the substrate's lattice and relaxed in r²SCAN+rVV10. Its band edges are HSE06's, plus the shift that spin–orbit coupling gives the valence edge in r²SCAN. A superlattice of the two, relaxed in r²SCAN, lines them up. An alloy's conduction edge is the centre of its lowest unfolded valley. For the first layer, our DFT code then relaxed the small cell and several random ones of 256 atoms in r²SCAN+rVV10, under the same strain, and calculated their levels in HSE06. The random cells' mean edges take the place of the small cell's. They are lined up with that cell by the mean potential at their atoms. The two programs' energies are matched at the small cell's highest filled and lowest empty levels, and our DFT code's unfolded weights are scaled to match VASP's in the small cell. The superlattice, the spin–orbit shift and the structures that are shown are the small cell's.", "check_against_measurements": {"summary": "Against ten measured wurtzite junctions, all with GaN or ZnO as one side, changes in the barrier for holes were worse than predicting none. That comes from ScAlN on GaN, which missed a second-hand value (Jin et al., 2020, as quoted by Lonergan et al., 2026) by 0.79 eV. Our DFT code gives the same barrier within 0.01, and the cause is unchecked. Scandium was left out of these rules after that was seen. The other nine missed by 0.07 on average, where their measured barriers average only 0.11 and none is over 0.25, so they miss the bar too. Of four barriers for electrons, two came out at about half the measured value, and one at over twice it. Larger barriers are unchecked, and the gaps weren't scored.", "properties": {"barrier for electrons": {"bar": "missed, with only four measured junctions against the six needed, which were 0.18 eV off on barriers that average 0.33", "least_change_taken_as_resolved": "0.35 eV"}, "barrier for holes": {"bar": "missed, with an error in a change of 0.25 eV, or 0.09 without one junction with scandium, where predicting no change has 0.17 and the bar is half of that", "least_change_taken_as_resolved": "0.35 eV"}}, "failed": {"barrier for holes, counting one junction with scandium, which was then left out of the family": "an error in a change of 0.25 eV, against a bar of 0.09 and 0.17 for predicting no change"}}, "limits": "The atoms are at rest and the interfaces abrupt. Each layer is taken as coherent and uniform, whether or not it could be grown so. This method's gaps are mostly too small, by up to about 0.3 eV in cubic III–V compounds, 0.5 in cubic II–VI ones and 0.9 in ZnO, so it can close a narrow gap that is really open. On this polar face the layers' polarisation gives them fields. The barriers are the steps at the interfaces, without those. In the first layer, the small cell lines indium up in a chain, which tends to lift and split its top valence levels. That is why the edges are from larger cells. The splitting and the structures that are shown, the superlattice's too, have the chain, and aren't the random alloy's. The random cells' standard errors are only from the scatter between them, and their edges aren't known to have converged with their size. In the first layer, the highest level of some random cells is a tail state with little of Γ's weight, and their band itself lies lower. The alloy of the second layer has only its small cell. An alloy's small cell can split its top valence bands without any strain, which lifts its valence edge. The small cell also mixes the valleys, so the conduction edge can lie 0.3 eV or more above the cell's lowest level, and is then uncertain by about 0.1. The line-up is the mean over two cuts of the alloy's cell, of which the first is shown. The check against measurements was made without the larger cells, so it doesn't test that step.", "definition": "A barrier is the step in energy that a carrier meets in passing from the first layer into the second, as the mean of the superlattice's two interfaces. For electrons it is the second layer's conduction edge less the first's, and for holes the first layer's valence edge less the second's.", "barriers_eV": {"HSE06": {"electrons": 0.03, "holes": -0.135}, "HSE06 with spin–orbit coupling": {"electrons": 0.03, "holes": -0.139}}, "alignment_as_calculated": "of type II, with electrons in the first layer and holes in the second, whose edges lie 3.77 eV apart, though its smaller barrier is near enough to zero for the method's error to change the type", "fields_along_0001_in_the_superlattices_layers_MV_per_cm": [1.3, 0.5], "first_layer": {"material": "In0.1875Al0.8125N", "cell": "one special quasirandom structure of 32 atoms, and 12 random cells of 256 for its edges", "unstrained_a_by_Vegards_law_A": 3.184, "mean_strain_in_plane_percent": -0.06, "strain_along_growth_axis_percent": 0.4, "mean_tensile_stress_in_plane_GPa": 0.3, "mean_bond_lengths_A": {"Al–N": 1.908, "In–N": 2.101}, "band_gap_eV": {"HSE06": 3.904, "HSE06 with spin–orbit coupling": 3.908}, "standard_errors_of_the_random_cells_mean_eV": {"valence_edge": 0.02, "conduction_edge": 0.005, "gap": 0.024}, "small_cells_HSE06_valleys_above_its_own_conduction_edge_eV": {"Γ": [0.0], "U": [1.66, 1.71, 1.66], "K": [2.11], "M": [2.46, 2.54, 2.46]}, "small_cells_r2SCAN_splitting_of_top_two_valence_bands_by_strain_and_its_low_symmetry_eV": 0.318, "small_cells_own_highest_level_above_the_valence_edge_eV": 0.244, "structure_before_relaxing": {"cell_A": [[6.364, 0.0, 0.0], [-3.182, 5.511, 0.0], [0.0, 0.0, 10.224]], "symbols": ["In", "N", "Al", "N", "Al", "N", "Al", "N", "Al", "N", "Al", "N", "Al", "N", "Al", "N", "In", "N", "Al", "N", "Al", "N", "Al", "N", "Al", "N", "In", "N", "Al", "N", "Al", "N"], "positions_A": [[0.0, 1.837, 1.278], [0.0, 1.837, 3.195], [1.591, 0.919, 3.834], [1.591, 0.919, 0.639], [0.0, 1.837, 6.39], [0.0, 1.837, 8.307], [1.591, 0.919, 8.946], [1.591, 0.919, 5.751], [-1.591, 4.593, 1.278], [-1.591, 4.593, 3.195], [0.0, 3.674, 3.834], [0.0, 3.674, 0.639], [-1.591, 4.593, 6.39], [-1.591, 4.593, 8.307], [0.0, 3.674, 8.946], [0.0, 3.674, 5.751], [3.182, 1.837, 1.278], [3.182, 1.837, 3.195], [4.773, 0.919, 3.834], [4.773, 0.919, 0.639], [3.182, 1.837, 6.39], [3.182, 1.837, 8.307], [4.773, 0.919, 8.946], [4.773, 0.919, 5.751], [1.591, 4.593, 1.278], [1.591, 4.593, 3.195], [3.182, 3.674, 3.834], [3.182, 3.674, 0.639], [1.591, 4.593, 6.39], [1.591, 4.593, 8.307], [3.182, 3.674, 8.946], [3.182, 3.674, 5.751]]}, "structure_after_relaxing": {"cell_A": [[6.364, 0.0, 0.0], [-3.182, 5.511, 0.0], [0.0, 0.0, 10.261]], "symbols": ["In", "N", "Al", "N", "Al", "N", "Al", "N", "Al", "N", "Al", "N", "Al", "N", "Al", "N", "In", "N", "Al", "N", "Al", "N", "Al", "N", "Al", "N", "In", "N", "Al", "N", "Al", "N"], "positions_A": [[-0.0, 1.834, 1.306], [-0.0, 1.836, 3.461], [1.603, 0.891, 3.937], [1.574, 0.777, 0.466], [-0.0, 1.843, 6.389], [-0.0, 1.852, 8.305], [1.583, 0.904, 8.876], [1.594, 0.895, 5.847], [-1.572, 4.61, 1.198], [-1.461, 4.681, 3.131], [0.0, 3.717, 3.866], [0.0, 3.8, 0.558], [-1.576, 4.587, 6.458], [-1.58, 4.581, 8.331], [0.0, 3.685, 8.922], [-0.0, 3.694, 5.791], [3.182, 1.816, 1.251], [3.182, 1.692, 3.383], [4.761, 0.891, 3.937], [4.79, 0.777, 0.466], [3.182, 1.82, 6.452], [3.182, 1.837, 8.354], [4.781, 0.904, 8.876], [4.77, 0.895, 5.847], [1.572, 4.61, 1.198], [1.461, 4.681, 3.131], [3.182, 3.719, 3.877], [3.182, 3.816, 0.589], [1.576, 4.587, 6.458], [1.58, 4.581, 8.331], [3.182, 3.694, 8.915], [3.182, 3.674, 6.004]]}}, "second_layer": {"material": "In0.0625Al0.5Ga0.4375N", "cell": "one special quasirandom structure of 32 atoms", "unstrained_a_by_Vegards_law_A": 3.164, "mean_strain_in_plane_percent": 0.57, "strain_along_growth_axis_percent": -0.08, "mean_tensile_stress_in_plane_GPa": 2.8, "mean_bond_lengths_A": {"Al–N": 1.904, "Ga–N": 1.957, "In–N": 2.096}, "band_gap_eV": {"HSE06": 3.799, "HSE06 with spin–orbit coupling": 3.799}, "HSE06_valleys_above_conduction_edge_eV": {"Γ": [0.0], "U": [1.75, 1.73, 1.75], "K": [2.34], "M": [2.5, 2.5, 2.56]}, "r2SCAN_splitting_of_top_two_valence_bands_by_strain_and_the_cells_low_symmetry_eV": 0.095, "structure_before_relaxing": {"cell_A": [[6.364, 0.0, 0.0], [-3.182, 5.511, 0.0], [0.0, 0.0, 10.183]], "symbols": ["Al", "N", "In", "N", "Al", "N", "Ga", "N", "Al", "N", "Ga", "N", "Ga", "N", "Al", "N", "Ga", "N", "Al", "N", "Ga", "N", "Al", "N", "Al", "N", "Ga", "N", "Ga", "N", "Al", "N"], "positions_A": [[0.0, 1.837, 1.273], [0.0, 1.837, 3.182], [1.591, 0.919, 3.819], [1.591, 0.919, 0.636], [0.0, 1.837, 6.365], [0.0, 1.837, 8.274], [1.591, 0.919, 8.91], [1.591, 0.919, 5.728], [-1.591, 4.593, 1.273], [-1.591, 4.593, 3.182], [0.0, 3.674, 3.819], [0.0, 3.674, 0.636], [-1.591, 4.593, 6.365], [-1.591, 4.593, 8.274], [0.0, 3.674, 8.91], [0.0, 3.674, 5.728], [3.182, 1.837, 1.273], [3.182, 1.837, 3.182], [4.773, 0.919, 3.819], [4.773, 0.919, 0.636], [3.182, 1.837, 6.365], [3.182, 1.837, 8.274], [4.773, 0.919, 8.91], [4.773, 0.919, 5.728], [1.591, 4.593, 1.273], [1.591, 4.593, 3.182], [3.182, 3.674, 3.819], [3.182, 3.674, 0.636], [1.591, 4.593, 6.365], [1.591, 4.593, 8.274], [3.182, 3.674, 8.91], [3.182, 3.674, 5.728]]}, "structure_after_relaxing": {"cell_A": [[6.364, 0.0, 0.0], [-3.182, 5.511, 0.0], [0.0, 0.0, 10.21]], "symbols": ["Al", "N", "In", "N", "Al", "N", "Ga", "N", "Al", "N", "Ga", "N", "Ga", "N", "Al", "N", "Ga", "N", "Al", "N", "Ga", "N", "Al", "N", "Al", "N", "Ga", "N", "Ga", "N", "Al", "N"], "positions_A": [[-0.023, 1.848, 1.22], [-0.13, 1.869, 3.097], [1.58, 0.914, 3.825], [1.554, 0.903, 0.69], [-0.019, 1.844, 6.423], [-0.053, 1.868, 8.32], [1.579, 0.926, 8.931], [1.558, 0.937, 5.953], [-1.589, 4.57, 1.203], [-1.587, 4.48, 3.077], [-0.006, 3.664, 3.786], [0.012, 3.675, 0.63], [-1.585, 4.57, 6.432], [-1.591, 4.544, 8.385], [0.006, 3.673, 8.942], [0.002, 3.63, 5.766], [3.205, 1.845, 1.223], [3.309, 1.866, 3.162], [4.783, 0.926, 3.792], [4.811, 0.889, 0.608], [3.21, 1.843, 6.42], [3.224, 1.863, 8.379], [4.777, 0.914, 8.935], [4.817, 0.94, 5.717], [1.588, 4.597, 1.236], [1.588, 4.636, 3.155], [3.188, 3.676, 3.784], [3.169, 3.719, 0.622], [1.591, 4.599, 6.38], [1.588, 4.595, 8.354], [3.172, 3.682, 8.944], [3.186, 3.676, 5.751]]}}, "superlattice_before_relaxing": {"cell_A": [[6.364, 0.0, 0.0], [-3.182, 5.511, 0.0], [0.0, 0.0, 30.705]], "symbols": ["In", "N", "Al", "N", "Al", "N", "Al", "N", "Al", "N", "Al", "N", "Al", "N", "Al", "N", "In", "N", "Al", "N", "Al", "N", "Al", "N", "Al", "N", "In", "N", "Al", "N", "Al", "N", "In", "N", "Al", "N", "Al", "N", "Al", "N", "In", "N", "Al", "N", "Al", "N", "In", "N", "Al", "N", "In", "N", "Al", "N", "Ga", "N", "Al", "N", "Ga", "N", "Ga", "N", "Al", "N", "Ga", "N", "Al", "N", "Ga", "N", "Al", "N", "Al", "N", "Ga", "N", "Ga", "N", "Al", "N", "Al", "N", "In", "N", "Al", "N", "Ga", "N", "Ga", "N", "Al", "N", "Al", "N", "Ga", "N"], "positions_A": [[-0.0, 1.834, 1.306], [-0.0, 1.836, 3.461], [1.603, 0.891, 3.937], [1.574, 0.777, 0.466], [0.0, 1.843, 6.389], [-0.0, 1.852, 8.305], [1.583, 0.904, 8.876], [1.594, 0.895, 5.847], [-1.572, 4.61, 1.198], [-1.461, 4.681, 3.131], [-0.0, 3.717, 3.866], [0.0, 3.8, 0.558], [-1.576, 4.587, 6.458], [-1.58, 4.581, 8.331], [0.0, 3.685, 8.922], [0.0, 3.694, 5.791], [3.182, 1.816, 1.251], [3.182, 1.692, 3.383], [4.761, 0.891, 3.937], [4.79, 0.777, 0.466], [3.182, 1.82, 6.452], [3.182, 1.837, 8.354], [4.781, 0.904, 8.876], [4.77, 0.895, 5.847], [1.572, 4.61, 1.198], [1.461, 4.681, 3.131], [3.182, 3.719, 3.877], [3.182, 3.816, 0.589], [1.576, 4.587, 6.458], [1.58, 4.581, 8.331], [3.182, 3.694, 8.915], [3.182, 3.674, 6.004], [-0.0, 1.834, 11.567], [-0.0, 1.836, 13.722], [1.603, 0.891, 14.198], [1.574, 0.777, 10.727], [-1.572, 4.61, 11.459], [-1.461, 4.681, 13.392], [-0.0, 3.717, 14.127], [0.0, 3.8, 10.818], [3.182, 1.816, 11.512], [3.182, 1.692, 13.644], [4.761, 0.891, 14.198], [4.79, 0.777, 10.727], [1.572, 4.61, 11.459], [1.461, 4.681, 13.392], [3.182, 3.719, 14.138], [3.182, 3.816, 10.85], [-0.023, 1.848, 16.611], [-0.13, 1.869, 18.488], [1.58, 0.914, 19.217], [1.554, 0.903, 16.081], [-0.019, 1.844, 21.814], [-0.053, 1.868, 23.711], [1.579, 0.926, 24.322], [1.558, 0.937, 21.344], [-1.589, 4.57, 16.594], [-1.587, 4.48, 18.468], [-0.006, 3.664, 19.177], [0.012, 3.675, 16.021], [-1.585, 4.57, 21.823], [-1.591, 4.544, 23.776], [0.006, 3.673, 24.333], [0.002, 3.63, 21.157], [3.205, 1.845, 16.614], [3.309, 1.866, 18.553], [4.783, 0.926, 19.183], [4.811, 0.889, 16.0], [3.21, 1.843, 21.811], [3.224, 1.863, 23.771], [4.777, 0.914, 24.326], [4.817, 0.94, 21.109], [1.588, 4.597, 16.627], [1.588, 4.636, 18.547], [3.188, 3.676, 19.176], [3.169, 3.719, 16.013], [1.591, 4.599, 21.771], [1.588, 4.595, 23.745], [3.172, 3.682, 24.335], [3.186, 3.676, 21.142], [-0.023, 1.848, 26.82], [-0.13, 1.869, 28.697], [1.58, 0.914, 29.426], [1.554, 0.903, 26.291], [-1.589, 4.57, 26.804], [-1.587, 4.48, 28.677], [-0.006, 3.664, 29.387], [0.012, 3.675, 26.231], [3.205, 1.845, 26.823], [3.309, 1.866, 28.763], [4.783, 0.926, 29.393], [4.811, 0.889, 26.209], [1.588, 4.597, 26.836], [1.588, 4.636, 28.756], [3.188, 3.676, 29.385], [3.169, 3.719, 26.223]]}, "superlattice_after_relaxing": {"cell_A": [[6.364, 0.0, 0.0], [-3.182, 5.511, 0.0], [0.0, 0.0, 30.705]], "symbols": ["In", "N", "Al", "N", "Al", "N", "Al", "N", "Al", "N", "Al", "N", "Al", "N", "Al", "N", "In", "N", "Al", "N", "Al", "N", "Al", "N", "Al", "N", "In", "N", "Al", "N", "Al", "N", "In", "N", "Al", "N", "Al", "N", "Al", "N", "In", "N", "Al", "N", "Al", "N", "In", "N", "Al", "N", "In", "N", "Al", "N", "Ga", "N", "Al", "N", "Ga", "N", "Ga", "N", "Al", "N", "Ga", "N", "Al", "N", "Ga", "N", "Al", "N", "Al", "N", "Ga", "N", "Ga", "N", "Al", "N", "Al", "N", "In", "N", "Al", "N", "Ga", "N", "Ga", "N", "Al", "N", "Al", "N", "Ga", "N"], "positions_A": [[-0.043, 1.858, 1.363], [-0.004, 1.83, 3.512], [1.606, 0.881, 3.962], [1.571, 0.788, 0.696], [0.007, 1.834, 6.406], [0.004, 1.844, 8.31], [1.587, 0.895, 8.871], [1.598, 0.887, 5.867], [-1.57, 4.601, 1.297], [-1.458, 4.653, 3.206], [0.006, 3.706, 3.916], [-0.008, 3.819, 0.6], [-1.572, 4.579, 6.471], [-1.576, 4.574, 8.334], [0.002, 3.678, 8.916], [0.01, 3.686, 5.824], [3.219, 1.832, 1.309], [3.191, 1.687, 3.434], [4.764, 0.885, 3.982], [4.79, 0.774, 0.448], [3.185, 1.81, 6.467], [3.185, 1.829, 8.358], [4.784, 0.896, 8.871], [4.776, 0.884, 5.879], [1.568, 4.624, 1.229], [1.455, 4.682, 3.16], [3.168, 3.713, 3.916], [3.186, 3.833, 0.659], [1.582, 4.578, 6.481], [1.584, 4.573, 8.342], [3.187, 3.686, 8.911], [3.185, 3.666, 6.032], [0.004, 1.829, 11.538], [0.002, 1.833, 13.682], [1.599, 0.883, 14.155], [1.576, 0.767, 10.714], [-1.57, 4.601, 11.437], [-1.46, 4.672, 13.36], [0.004, 3.713, 14.085], [-0.0, 3.794, 10.8], [3.183, 1.808, 11.488], [3.18, 1.686, 13.614], [4.765, 0.878, 14.134], [4.792, 0.771, 10.713], [1.574, 4.601, 11.427], [1.458, 4.671, 13.342], [3.176, 3.716, 14.091], [3.185, 3.808, 10.833], [-0.019, 1.838, 16.576], [-0.131, 1.871, 18.465], [1.569, 0.923, 19.228], [1.557, 0.867, 16.056], [-0.016, 1.846, 21.816], [-0.053, 1.875, 23.701], [1.581, 0.936, 24.301], [1.559, 0.942, 21.346], [-1.572, 4.568, 16.659], [-1.57, 4.485, 18.515], [-0.001, 3.653, 19.2], [0.008, 3.691, 16.006], [-1.583, 4.574, 21.811], [-1.592, 4.554, 23.757], [0.005, 3.683, 24.303], [0.007, 3.628, 21.166], [3.203, 1.809, 16.644], [3.308, 1.852, 18.577], [4.789, 0.929, 19.192], [4.808, 0.855, 16.017], [3.214, 1.847, 21.799], [3.225, 1.871, 23.751], [4.775, 0.924, 24.306], [4.826, 0.946, 21.108], [1.573, 4.592, 16.69], [1.579, 4.635, 18.588], [3.191, 3.671, 19.175], [3.171, 3.713, 16.206], [1.596, 4.605, 21.76], [1.587, 4.606, 23.727], [3.171, 3.69, 24.302], [3.189, 3.679, 21.139], [-0.03, 1.87, 26.777], [-0.142, 1.901, 28.651], [1.567, 0.918, 29.318], [1.55, 0.92, 26.265], [-1.596, 4.578, 26.751], [-1.601, 4.479, 28.61], [-0.014, 3.7, 29.332], [0.007, 3.689, 26.188], [3.2, 1.872, 26.792], [3.303, 1.903, 28.733], [4.777, 0.92, 29.295], [4.804, 0.904, 26.184], [1.586, 4.602, 26.78], [1.585, 4.634, 28.678], [3.181, 3.717, 29.363], [3.165, 3.732, 26.176]]}, "run_times": ["r²SCAN+rVV10 relaxation of the 32-atom cell in our DFT code (32 atoms): 11 s on 16 vCPUs (AMD EPYC).", "HSE06 levels of the 32-atom cell in our DFT code (32 atoms): 21 s on 16 vCPUs (AMD EPYC).", "r²SCAN+rVV10 relaxation of a random cell of 256 atoms in our DFT code, 12 runs (256 atoms): 112 to 418 s each on 32 vCPUs (AMD EPYC, Intel Xeon).", "HSE06 levels of a random cell of 256 atoms in our DFT code, 12 runs (256 atoms): 11 to 21 s each on one H200."]}